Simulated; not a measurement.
{"formula": "Ca(BH4)2", "space_group": "P4_2/m", "property": "phonon spectrum", "method": {"name": "harmonic phonons by finite displacements in r²SCAN", "program": "The DFT code for the forces and phonopy 4.13 for the interpolation, with our own scripts for the force constants and sums", "known_error": "In our tests of r²SCAN on insulators without moments, the highest optical frequency at Γ, without any longitudinal shift, was typically 1.3% from the measured one (91 crystals) and the entropy at 298 K 1.2% (62), with nine in ten within about 6 and 4%, but one soft polar mode was 30% too low."}, "notes": ["The force constants are from frozen waves at 7 distinct wavevectors, on a superlattice that is at least 15 Å across.", "The LO–TO splitting is from Born charges and ε∞ found by perturbation theory with r²SCAN.", "The sums over the modes are given whether or not the crystal survives to each temperature, and leave out anharmonicity and thermal expansion.", "An instability between the calculated wavevectors could be missed, as could a weak one to a uniform strain.", "The Debye temperature is that of a Debye spectrum with the same mean frequency, and can lie far from the usual one, which rests on the sound waves.", "The dispersion's lines are in the reciprocal axes of the conventional cell, and run from Γ up to the wave that doubles the primitive cell. A point with * is interpolated, which is least sure for the lowest branches, and can make a real mode imaginary. At ζ = 0 the longitudinal modes have their shift for that direction.", "The remaining notes are on the crystal's structure and ground state.", "The gap in r²SCAN is typically 20 to 30% too narrow, by our tests."], "caution": "Some of these results are doubtful; see the notes after them.", "structure": {"cell": {"a": 6.685, "c": 4.373}, "sites": [["Ca", "2c", 0, 0.5, 0], ["B", "4j", 0.2792, 0.1844, 0], ["H", "4j", 0.0981, 0.1734, 0], ["H", "4j", 0.3336, 0.0111, 0], ["H", "8k", 0.2733, 0.6599, 0.2742]], "relaxed_in": "r²SCAN", "starting_structure": "a calculated one from the Materials Project"}, "values": {"has_imaginary_modes": null, "highest_frequency_cm-1": 2489, "optical_frequencies_at_gamma_cm-1": [93, 106, 106, 148, 179, 179, 182, 182, 196, 196, 220, 233, 234, 241, 241, 244, 279, 279, 331, 428, 441, 441, 451, 470, 470, 582, 594, 1065, 1065, 1071, 1074, 1113, 1122, 1122, 1133, 1206, 1206, 1206, 1220, 1266, 1266, 1276, 1281, 1302, 1309, 1309, 1318, 2374, 2375, 2375, 2380, 2381, 2395, 2395, 2405, 2440, 2440, 2462, 2464, 2465, 2465, 2484, 2489], "frequencies_at_zone_boundary_cm-1": {"M": [35, 54, 77, 77, 108, 133, 142, 164, 185, 185, 201, 201, 224, 245, 248, 267, 267, 278, 285, 286, 288, 288, 421, 424, 424, 427, 472, 485, 583, 583, 1062, 1069, 1073, 1073, 1120, 1122, 1122, 1128, 1206, 1208, 1215, 1215, 1264, 1272, 1276, 1276, 1306, 1310, 1310, 1313, 2374, 2377, 2377, 2377, 2382, 2393, 2393, 2408, 2432, 2451, 2469, 2470, 2470, 2475, 2484, 2484], "R": [52, 80, 86, 115, 148, 152, 163, 170, 193, 197, 201, 227, 236, 244, 254, 274, 276, 304, 309, 310, 313, 316, 425, 429, 431, 443, 479, 480, 580, 588, 1058, 1059, 1064, 1065, 1125, 1126, 1128, 1130, 1204, 1206, 1206, 1207, 1264, 1266, 1274, 1276, 1311, 1311, 1314, 1314, 2366, 2366, 2368, 2369, 2415, 2415, 2418, 2422, 2441, 2448, 2462, 2462, 2466, 2469, 2469, 2470], "X": [57, 63, 76, 86, 105, 109, 157, 164, 171, 179, 202, 214, 224, 226, 239, 240, 255, 261, 265, 271, 325, 333, 421, 422, 442, 444, 470, 478, 582, 589, 1064, 1065, 1073, 1074, 1116, 1120, 1126, 1130, 1206, 1206, 1216, 1218, 1266, 1267, 1276, 1279, 1304, 1308, 1312, 1316, 2372, 2377, 2378, 2378, 2382, 2393, 2395, 2406, 2440, 2449, 2462, 2469, 2470, 2477, 2484, 2487], "A": [73, 73, 98, 98, 150, 150, 156, 156, 177, 177, 206, 206, 208, 208, 276, 276, 302, 302, 309, 309, 315, 315, 429, 429, 444, 444, 480, 480, 583, 583, 1059, 1059, 1064, 1064, 1127, 1127, 1127, 1127, 1204, 1204, 1207, 1207, 1266, 1266, 1274, 1274, 1311, 1311, 1314, 1314, 2367, 2367, 2367, 2367, 2413, 2413, 2420, 2420, 2442, 2442, 2464, 2464, 2465, 2465, 2472, 2472], "Z": [78, 78, 108, 108, 167, 167, 174, 174, 189, 189, 225, 225, 234, 234, 258, 258, 285, 285, 311, 311, 314, 314, 417, 417, 440, 440, 476, 476, 588, 588, 1058, 1058, 1065, 1065, 1124, 1124, 1131, 1131, 1203, 1203, 1208, 1208, 1264, 1264, 1276, 1276, 1310, 1310, 1316, 1316, 2367, 2367, 2368, 2368, 2415, 2415, 2427, 2427, 2441, 2441, 2459, 2459, 2466, 2466, 2471, 2471]}, "dispersion_cm-1": {"(ζ, 0, 0)": {"ζ = 0": [0, 0, 0, 93, 106, 141, 148, 179, 179, 182, 182, 196, 217, 220, 233, 234, 241, 241, 244, 279, 330, 331, 428, 441, 441, 451, 470, 483, 582, 594, 1065, 1068, 1071, 1073, 1113, 1122, 1122, 1133, 1206, 1206, 1215, 1220, 1266, 1266, 1276, 1281, 1302, 1309, 1309, 1318, 2374, 2375, 2376, 2380, 2381, 2395, 2395, 2405, 2440, 2453, 2462, 2464, 2465, 2477, 2485, 2489], "ζ = 1/4*": [34, 38, 60, 87, 101, 124, 157, 168, 180, 180, 198, 202, 220, 226, 235, 240, 246, 250, 256, 271, 328, 332, 425, 432, 441, 447, 472, 478, 582, 592, 1065, 1066, 1072, 1074, 1114, 1121, 1124, 1132, 1206, 1206, 1215, 1219, 1266, 1266, 1276, 1280, 1303, 1309, 1310, 1317, 2373, 2376, 2377, 2379, 2381, 2394, 2395, 2406, 2440, 2450, 2462, 2467, 2467, 2477, 2484, 2488], "ζ = 1/2": [57, 63, 76, 86, 105, 109, 157, 164, 171, 179, 202, 214, 224, 226, 239, 240, 255, 261, 265, 271, 325, 333, 421, 422, 442, 444, 470, 478, 582, 589, 1064, 1065, 1073, 1074, 1116, 1120, 1126, 1130, 1206, 1206, 1216, 1218, 1266, 1267, 1276, 1279, 1304, 1308, 1312, 1316, 2372, 2377, 2378, 2378, 2382, 2393, 2395, 2406, 2440, 2449, 2462, 2469, 2470, 2477, 2484, 2487]}, "(ζ, ζ, 0)": {"ζ = 0": [0, 0, 0, 93, 106, 141, 148, 179, 179, 182, 182, 196, 217, 220, 233, 234, 241, 241, 244, 279, 330, 331, 428, 441, 441, 451, 470, 483, 582, 594, 1065, 1068, 1071, 1073, 1113, 1122, 1122, 1133, 1206, 1206, 1215, 1220, 1266, 1266, 1276, 1281, 1302, 1309, 1309, 1318, 2374, 2375, 2376, 2380, 2381, 2395, 2395, 2405, 2440, 2453, 2462, 2464, 2465, 2477, 2485, 2489], "ζ = 1/4*": [39, 49, 82, 85, 97, 123, 155, 157, 187, 193, 194, 200, 224, 225, 240, 250, 254, 258, 262, 279, 307, 329, 423, 432, 434, 442, 474, 475, 583, 589, 1063, 1068, 1073, 1074, 1115, 1122, 1123, 1131, 1206, 1207, 1215, 1218, 1265, 1268, 1276, 1279, 1304, 1309, 1310, 1316, 2373, 2376, 2377, 2379, 2382, 2394, 2395, 2407, 2437, 2451, 2464, 2466, 2470, 2477, 2484, 2487], "ζ = 1/2": [35, 54, 77, 77, 108, 133, 142, 164, 185, 185, 201, 201, 224, 245, 248, 267, 267, 278, 285, 286, 288, 288, 421, 424, 424, 427, 472, 485, 583, 583, 1062, 1069, 1073, 1073, 1120, 1122, 1122, 1128, 1206, 1208, 1215, 1215, 1264, 1272, 1276, 1276, 1306, 1310, 1310, 1313, 2374, 2377, 2377, 2377, 2382, 2393, 2393, 2408, 2432, 2451, 2469, 2470, 2470, 2475, 2484, 2484]}, "(0, 0, ζ)": {"ζ = 0": [0, 0, 0, 93, 106, 106, 148, 179, 182, 182, 196, 196, 220, 230, 233, 234, 241, 241, 279, 279, 313, 331, 428, 441, 441, 451, 470, 470, 582, 594, 1065, 1065, 1071, 1073, 1122, 1122, 1124, 1133, 1206, 1206, 1206, 1220, 1266, 1266, 1276, 1281, 1302, 1309, 1309, 1326, 2374, 2375, 2375, 2380, 2395, 2395, 2405, 2417, 2440, 2440, 2462, 2464, 2465, 2465, 2485, 2489], "ζ = 1/4*": [56, 56, 105, 105, 124, 133, 164, 173, 173, 188, 218, 224, 224, 242, 252, 252, 260, 272, 289, 289, 310, 316, 428, 428, 430, 447, 474, 474, 583, 592, 1062, 1062, 1067, 1070, 1123, 1123, 1126, 1134, 1204, 1204, 1205, 1215, 1265, 1265, 1276, 1279, 1307, 1310, 1310, 1323, 2369, 2370, 2370, 2374, 2406, 2406, 2416, 2422, 2441, 2441, 2462, 2462, 2464, 2464, 2478, 2482], "ζ = 1/2": [78, 78, 108, 108, 167, 167, 174, 174, 189, 189, 225, 225, 234, 234, 258, 258, 285, 285, 311, 311, 314, 314, 417, 417, 440, 440, 476, 476, 588, 588, 1058, 1058, 1065, 1065, 1124, 1124, 1131, 1131, 1203, 1203, 1208, 1208, 1264, 1264, 1276, 1276, 1310, 1310, 1316, 1316, 2367, 2367, 2368, 2368, 2415, 2415, 2427, 2427, 2441, 2441, 2459, 2459, 2466, 2466, 2471, 2471]}}, "density_of_states": {"bin_width_cm-1": 200, "percent_of_modes": [16, 18, 12, 0, 0, 12, 18, 0, 0, 0, 0, 8, 17]}, "mean_frequency_cm-1": 1076, "mean_frequency_by_element_cm-1": {"Ca": 147, "B": 573, "H": 1318}, "debye_temperature_of_the_mean_frequency_K": 2064, "widest_gap_cm-1": 1040, "branch_groups": [{"branches": 22, "range_cm-1": [0, 335], "kinetic_energy_percent": {"B": 39, "H": 35, "Ca": 26}}, {"branches": 4, "range_cm-1": [417, 451], "kinetic_energy_percent": {"H": 94}}, {"branches": 2, "range_cm-1": [470, 485], "kinetic_energy_percent": {"H": 90}}, {"branches": 2, "range_cm-1": [580, 594], "kinetic_energy_percent": {"H": 87, "B": 10}}, {"branches": 4, "range_cm-1": [1058, 1074], "kinetic_energy_percent": {"H": 84, "B": 16}}, {"branches": 4, "range_cm-1": [1113, 1134], "kinetic_energy_percent": {"H": 86, "B": 14}}, {"branches": 4, "range_cm-1": [1203, 1220], "kinetic_energy_percent": {"H": 87, "B": 13}}, {"branches": 4, "range_cm-1": [1264, 1281], "kinetic_energy_percent": {"H": 100}}, {"branches": 4, "range_cm-1": [1302, 1326], "kinetic_energy_percent": {"H": 99}}, {"branches": 10, "range_cm-1": [2366, 2453], "kinetic_energy_percent": {"H": 94}}, {"branches": 6, "range_cm-1": [2459, 2489], "kinetic_energy_percent": {"H": 91}}], "zero_point_energy_meV_per_atom": 200.1, "vibrational_free_energy_meV_per_atom": {"50 K": 200, "100 K": 199, "200 K": 194, "298 K": 184, "600 K": 135, "1000 K": 33}, "vibrational_entropy_J_per_K_mol_atoms": {"50 K": 0.8, "100 K": 2.9, "200 K": 7.3, "298 K": 11.1, "600 K": 20.0, "1000 K": 28.9}, "isochoric_heat_capacity_J_per_K_mol_atoms": {"50 K": 1.7, "100 K": 4.6, "200 K": 8.2, "298 K": 10.4, "600 K": 15.4, "1000 K": 19.5}, "isochoric_specific_heat_at_298_K_J_per_g_K": 1.64, "mean_on_site_force_constant_N_per_m": {"Ca": 75, "B": 510, "H": 144}, "rms_displacement_along_one_axis_at_298_K_Å": null, "rms_displacement_along_one_axis_at_0_K_Å": null, "rms_displacement_by_axis_at_298_K_Å": null}, "ground_state": {"method": "r²SCAN", "program": "dft", "energy_above_hull_meV_per_atom": 9, "magnetic_order": "none"}, "notes_on_the_results": {"notes": ["The optical frequencies at Γ are without the shift of the longitudinal modes, which takes none above the highest.", "The zone's boundary is listed only where a wave doubles the cell. The softest mode there has 82% of its kinetic energy on Ca and 11% on H, and moves the atoms mostly perpendicular to c. H moves furthest.", "A mode at Γ or on the zone's boundary is too soft, beside the calculation's noise, to be sure of its frequency or that it's real, so the displacements are unsettled and may be far off, and the sums at 50 to 200 K are less sure than the rest.", "The remaining notes are on the crystal's structure and ground state.", "The crystal's relaxation began in space group P-4 with 22 atoms in the primitive cell, and ended within 0.03 Å of the higher symmetry of space group P4_2/m.", "The crystal lies 9 meV per atom above another structure of this formula, one from the Materials Project in space group Fddd."]}, "run_times": {"this_property": ["r²SCAN single point, 23 runs (22 atoms, 64 k-points): 11 to 19 s each on 4 vCPUs (Intel Xeon), summing to 5.6 min.", "r²SCAN single point, 101 runs: from 4 s (44 atoms, 32 k-points) to 34 s (88 atoms, 16 k-points) on 16 vCPUs, summing to 20 min.", "r²SCAN DFPT permittivity and Born charges with their ground state (22 atoms, 48 k-points, further k-points of its own for the field's response): 8 s on 16 vCPUs (Intel Xeon).", "phonopy, phonon spectrum and thermal properties from given force constants (22 atoms): 6 s on 4 vCPUs (AMD EPYC).", "phonopy, phonon density of states from given force constants (22 atoms): 4 s on 4 vCPUs (AMD EPYC).", "phonopy, phonon dispersion from given force constants (22 atoms): 2 s on 4 vCPUs (AMD EPYC).", "Together these used 5.8 vCPU-hours."]}}